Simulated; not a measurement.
{"material": "amorphous Al₀.₇Ga₀.₃O₁.₅ on 4H-SiC", "family": "amorphous insulators on GaN and silicon carbide", "design": {"channel": "4H-SiC", "host": "Al", "guest": "Ga", "share": 0.3, "nitrogen": 0}, "what": "one cell of amorphous Al₀.₇Ga₀.₃O₁.₅", "formula": "Al35Ga15O75", "method": "Quenched from the melt with the learned potential PET-MAD, which also gave the vibrations, and relaxed with its cell in r²SCAN (our DFT code). The gap with vibrations is from one snapshot, so its difference from the gap at rest is noisy. A gap is at Γ. It passes over one filled level for every 20 anions, and up to as many empty ones that are spread over fewer than ten atoms. Our DFT code is version 0.2.0, and VASP is version 6.6.1, in our patched build r10. PET-MAD gives forces in two ways, as the gradient of its energy and by a quicker direct prediction, which needn't agree with it. This cell was quenched with the gradient, and the glasses in the method's own check against measurements with the direct forces. The optical permittivity is from r²SCAN in VASP.", "check_against_measurements": {"summary": "Barriers for holes were compared with 18 photoemission values from three groups, mostly of simple oxides on GaN. A change of insulator within one group's values was 0.63 eV off, against 1.03 eV for predicting no change, but among the metal oxides alone it was hardly better than predicting no change. Barriers for electrons failed the same check (1.6 eV off, no better than no change), and oxynitrides, the interface's own dipole and the other properties are unchecked.", "properties": {"barrier for holes": {"bar": "missed, with an error in a change of 0.63 eV, where 0.5 was allowed and predicting no change gives 1.03", "least_change_taken_as_resolved": "0.65 eV"}}, "failed": {"barrier for electrons": "an error in a change of 1.63 eV, against a bar of 0.50 and 1.60 for predicting no change"}}, "known_limit": "Against 12 measured cases on GaN and SiC, ten of this method's conduction edges were within about 0.8 eV, as often high as low. MgO's was about 3 eV too low, and that of an oxide of Al and Ti 1.5 eV too high. So a change in the barrier for electrons between insulators was no better than predicting none.", "caveats": ["By our own rule, a cell is partly crystallised if its cations' strongest Bragg peak is over half a perfect crystal's. Glassy ones have 0.15 to 0.4 of it, and some lie between.", "The hybrid's gaps of these glasses can miss those of real films by about 2 eV either way. Silica's is 9.9 eV against a measured 8.9 (Afanas'ev and Stesmans, 2000), and MgO's barriers on GaN are 2.3 eV for holes and 0.1 for electrons, against a measured 1.2 and 2.8 (Supardan and colleagues, 2019)."], "quench_ps": 14.1, "partly_crystallised": false, "density_g_cm3": 3.739, "optical_permittivity_zz": 2.935, "gap_ev": {"r2scan": 3.88, "hse06": 5.022, "dielectric_dependent_pbe0": 6.703, "dielectric_dependent_pbe0_with_vibrations": 6.481}, "cations": {"Al": {"anions_around": 4.686, "median_bond_angstrom": 1.816}, "Ga": {"anions_around": 4.267, "median_bond_angstrom": 1.868}}, "largest_force_left_ev_angstrom": 0.046, "structure_from_learned_potential": {"lattice_angstrom": [[11.251, 0.0, 0.0], [0.0, 11.251, 0.0], [0.0, 0.0, 11.251]], "sites_fractional": [["Al", 0.9025, 0.2665, 0.3311], ["O", 0.6196, 0.1822, 0.523], ["O", 0.159, 0.2079, 0.5986], ["O", 0.011, 0.9683, 0.7887], ["Al", 0.9067, 0.303, 0.8412], ["Al", 0.4947, 0.27, 0.5539], ["O", 0.4072, 0.0866, 0.985], ["Ga", 0.3713, 0.9755, 0.6285], ["Al", 0.1188, 0.2731, 0.0637], ["Al", 0.6782, 0.0466, 0.4933], ["Ga", 0.9496, 0.815, 0.7869], ["O", 0.9649, 0.2567, 0.0151], ["O", 0.7639, 0.2956, 0.9192], ["O", 0.4372, 0.1016, 0.228], ["O", 0.6213, 0.0741, 0.8428], ["Al", 0.4349, 0.7217, 0.7454], ["Al", 0.1095, 0.3956, 0.2974], ["O", 0.0945, 0.7392, 0.7397], ["Al", 0.6361, 0.6184, 0.3587], ["Al", 0.9052, 0.9869, 0.5417], ["O", 0.2421, 0.1278, 0.7836], ["Ga", 0.8202, 0.4873, 0.4533], ["O", 0.6738, 0.5448, 0.5021], ["O", 0.2877, 0.9233, 0.1143], ["O", 0.2481, 0.2826, 0.9637], ["O", 0.5246, 0.7183, 0.4248], ["O", 0.9421, 0.4579, 0.8496], ["Ga", 0.3705, 0.7362, 0.4649], ["O", 0.5962, 0.9886, 0.3751], ["O", 0.8357, 0.3406, 0.6935], ["Ga", 0.4006, 0.4453, 0.3632], ["O", 0.3179, 0.7374, 0.623], ["O", 0.103, 0.5261, 0.3939], ["Al", 0.0774, 0.5718, 0.5447], ["O", 0.6436, 0.7343, 0.2357], ["O", 0.7803, 0.5561, 0.3076], ["O", 0.4141, 0.1357, 0.6207], ["O", 0.7242, 0.8719, 0.8505], ["O", 0.4966, 0.304, 0.9002], ["Al", 0.4354, 0.6118, 0.9617], ["Ga", 0.1701, 0.0298, 0.1554], ["O", 0.8304, 0.8762, 0.1805], ["O", 0.0555, 0.2505, 0.3671], ["Ga", 0.9831, 0.0731, 0.915], ["Al", 0.9576, 0.5984, 0.9275], ["Al", 0.6993, 0.7026, 0.8422], ["Ga", 0.8611, 0.8019, 0.3341], ["Al", 0.8436, 0.4836, 0.183], ["Al", 0.2649, 0.1278, 0.9329], ["Ga", 0.5761, 0.4149, 0.1577], ["O", 0.9026, 0.5805, 0.0766], ["O", 0.4403, 0.3205, 0.1463], ["O", 0.103, 0.722, 0.5024], ["O", 0.4348, 0.707, 0.0875], ["O", 0.1937, 0.6542, 0.1732], ["O", 0.451, 0.2946, 0.4025], ["Al", 0.7367, 0.7934, 0.5836], ["O", 0.3645, 0.3537, 0.6318], ["O", 0.8464, 0.1628, 0.2254], ["Al", 0.5808, 0.8377, 0.3373], ["Al", 0.1875, 0.5421, 0.0668], ["O", 0.4503, 0.8808, 0.2513], ["O", 0.1251, 0.4157, 0.1322], ["O", 0.1154, 0.5794, 0.9321], ["O", 0.184, 0.5333, 0.665], ["Al", 0.1836, 0.6263, 0.801], ["Al", 0.3356, 0.5058, 0.6167], ["O", 0.983, 0.7196, 0.2814], ["Al", 0.3451, 0.2283, 0.2693], ["Al", 0.4213, 0.0099, 0.3575], ["O", 0.0477, 0.0339, 0.5398], ["O", 0.4627, 0.5716, 0.6821], ["O", 0.814, 0.3235, 0.4488], ["O", 0.7229, 0.7059, 0.006], ["Ga", 0.6401, 0.4003, 0.894], ["O", 0.9994, 0.1848, 0.7925], ["Ga", 0.3176, 0.7737, 0.1873], ["O", 0.862, 0.6575, 0.798], ["Al", 0.442, 0.99, 0.1172], ["Al", 0.7966, 0.2196, 0.0677], ["O", 0.5776, 0.9237, 0.0505], ["Ga", 0.1422, 0.1393, 0.4504], ["Ga", 0.61, 0.9409, 0.7525], ["O", 0.8584, 0.9633, 0.3902], ["O", 0.6954, 0.5125, 0.7858], ["Al", 0.7447, 0.2648, 0.5857], ["O", 0.3489, 0.5555, 0.4695], ["Al", 0.1019, 0.0789, 0.695], ["Al", 0.3815, 0.3563, 0.0049], ["O", 0.0461, 0.9947, 0.2424], ["Al", 0.2926, 0.2225, 0.6699], ["O", 0.2852, 0.1067, 0.3796], ["Al", 0.8954, 0.0126, 0.2359], ["O", 0.9454, 0.4, 0.2628], ["O", 0.9239, 0.537, 0.5781], ["O", 0.9669, 0.7684, 0.9535], ["O", 0.6054, 0.3657, 0.626], ["Al", 0.8539, 0.5005, 0.7261], ["O", 0.3292, 0.5022, 0.009], ["O", 0.2662, 0.3689, 0.3077], ["Al", 0.6091, 0.5282, 0.6459], ["O", 0.3248, 0.6667, 0.8485], ["O", 0.3971, 0.9136, 0.4809], ["O", 0.6617, 0.7006, 0.6797], ["O", 0.5599, 0.4958, 0.0078], ["Ga", 0.867, 0.7513, 0.0804], ["O", 0.4578, 0.8842, 0.7386], ["O", 0.8806, 0.8495, 0.6227], ["O", 0.6562, 0.9298, 0.5968], ["Al", 0.5412, 0.1607, 0.9444], ["O", 0.5351, 0.5093, 0.2856], ["O", 0.8118, 0.1085, 0.5647], ["Al", 0.7, 0.9982, 0.9697], ["O", 0.2097, 0.1897, 0.171], ["O", 0.2629, 0.7609, 0.3443], ["O", 0.5392, 0.6952, 0.8713], ["O", 0.2119, 0.95, 0.6529], ["Al", 0.172, 0.804, 0.6183], ["O", 0.1297, 0.0738, 0.9949], ["Ga", 0.5911, 0.7625, 0.084], ["Al", 0.1247, 0.6793, 0.3311], ["O", 0.8476, 0.052, 0.0038], ["O", 0.6517, 0.1427, 0.0536], ["O", 0.7375, 0.7628, 0.4303], ["O", 0.7362, 0.3709, 0.1428]]}, "structure_after_r2scan": {"lattice_angstrom": [[11.208, 0.033, 0.062], [0.033, 11.266, -0.09], [0.062, -0.09, 11.222]], "sites_fractional": [["Al", 0.9039, 0.2677, 0.33], ["O", 0.6268, 0.1822, 0.5075], ["O", 0.1626, 0.2054, 0.5977], ["O", 0.0096, 0.9708, 0.7874], ["Al", 0.9066, 0.3043, 0.8351], ["Al", 0.4995, 0.266, 0.5482], ["O", 0.406, 0.0858, 0.9854], ["Ga", 0.3731, 0.9738, 0.6272], ["Al", 0.1179, 0.2735, 0.0641], ["Al", 0.6862, 0.043, 0.4861], ["Ga", 0.9486, 0.8171, 0.7913], ["O", 0.9648, 0.2538, 0.0179], ["O", 0.7652, 0.2929, 0.9155], ["O", 0.4375, 0.1015, 0.2266], ["O", 0.6194, 0.0726, 0.8422], ["Al", 0.436, 0.7218, 0.746], ["Al", 0.1099, 0.396, 0.2965], ["O", 0.0953, 0.7416, 0.7425], ["Al", 0.6387, 0.6187, 0.3613], ["Al", 0.903, 0.989, 0.5558], ["O", 0.2467, 0.1272, 0.7819], ["Ga", 0.8202, 0.4865, 0.4536], ["O", 0.67, 0.5383, 0.5022], ["O", 0.2836, 0.9235, 0.1143], ["O", 0.247, 0.2811, 0.9633], ["O", 0.5255, 0.7189, 0.4268], ["O", 0.9419, 0.458, 0.85], ["Ga", 0.3692, 0.7337, 0.4655], ["O", 0.5934, 0.986, 0.3739], ["O", 0.838, 0.3426, 0.6912], ["Ga", 0.402, 0.4446, 0.3608], ["O", 0.3179, 0.7382, 0.6245], ["O", 0.1006, 0.5283, 0.3915], ["Al", 0.0769, 0.5733, 0.5442], ["O", 0.6453, 0.7364, 0.2381], ["O", 0.781, 0.5531, 0.3077], ["O", 0.4193, 0.1335, 0.616], ["O", 0.7257, 0.8721, 0.8488], ["O", 0.4959, 0.3027, 0.8992], ["Al", 0.4361, 0.6113, 0.9607], ["Ga", 0.1655, 0.0317, 0.1569], ["O", 0.8311, 0.8803, 0.1867], ["O", 0.0558, 0.2534, 0.3689], ["Ga", 0.983, 0.0776, 0.9147], ["Al", 0.9568, 0.5995, 0.928], ["Al", 0.6999, 0.7033, 0.8426], ["Ga", 0.8587, 0.8052, 0.3382], ["Al", 0.8447, 0.4818, 0.1813], ["Al", 0.2647, 0.1261, 0.9319], ["Ga", 0.5765, 0.4156, 0.155], ["O", 0.9031, 0.5819, 0.0783], ["O", 0.44, 0.3216, 0.1444], ["O", 0.102, 0.7227, 0.5039], ["O", 0.4352, 0.7056, 0.0886], ["O", 0.1904, 0.6559, 0.1708], ["O", 0.4517, 0.2942, 0.3993], ["Al", 0.7395, 0.7901, 0.5857], ["O", 0.366, 0.3522, 0.6293], ["O", 0.8443, 0.1636, 0.2267], ["Al", 0.5713, 0.8374, 0.3361], ["Al", 0.1862, 0.5428, 0.0644], ["O", 0.4455, 0.8805, 0.2491], ["O", 0.1268, 0.417, 0.1312], ["O", 0.1149, 0.58, 0.9306], ["O", 0.1835, 0.5346, 0.6637], ["Al", 0.1844, 0.6286, 0.8009], ["Al", 0.336, 0.5037, 0.6156], ["O", 0.9841, 0.7281, 0.2803], ["Al", 0.3447, 0.2283, 0.2685], ["Al", 0.4199, 0.0122, 0.3574], ["O", 0.0454, 0.0344, 0.5398], ["O", 0.4622, 0.5697, 0.6825], ["O", 0.8168, 0.3231, 0.45], ["O", 0.7246, 0.7091, 0.0066], ["Ga", 0.6411, 0.3978, 0.8911], ["O", 0.0039, 0.1873, 0.7919], ["Ga", 0.3147, 0.7744, 0.1863], ["O", 0.8627, 0.657, 0.7999], ["Al", 0.439, 0.9891, 0.1157], ["Al", 0.7966, 0.2183, 0.0652], ["O", 0.5772, 0.9238, 0.0509], ["Ga", 0.1386, 0.1381, 0.4484], ["Ga", 0.6128, 0.9406, 0.7487], ["O", 0.8443, 0.9701, 0.4018], ["O", 0.6958, 0.512, 0.7856], ["Al", 0.746, 0.2627, 0.5857], ["O", 0.3494, 0.5546, 0.4697], ["Al", 0.1048, 0.0799, 0.694], ["Al", 0.3798, 0.3557, 0.0043], ["O", 0.0443, 0.0034, 0.2543], ["Al", 0.2966, 0.2209, 0.6676], ["O", 0.2839, 0.1072, 0.3779], ["Al", 0.8921, 0.0157, 0.2449], ["O", 0.9465, 0.3983, 0.2599], ["O", 0.9234, 0.5384, 0.5785], ["O", 0.9664, 0.7699, 0.9562], ["O", 0.6064, 0.3592, 0.6297], ["Al", 0.8552, 0.5016, 0.7262], ["O", 0.3291, 0.5021, 0.0059], ["O", 0.2661, 0.3693, 0.308], ["Al", 0.6089, 0.5231, 0.6473], ["O", 0.3252, 0.6682, 0.8497], ["O", 0.3944, 0.9125, 0.4774], ["O", 0.6625, 0.6994, 0.6808], ["O", 0.5611, 0.4959, 0.006], ["Ga", 0.8676, 0.753, 0.0851], ["O", 0.4601, 0.8831, 0.7363], ["O", 0.8813, 0.8487, 0.6274], ["O", 0.6592, 0.9277, 0.592], ["Al", 0.5397, 0.1607, 0.9452], ["O", 0.536, 0.5112, 0.2844], ["O", 0.8088, 0.1088, 0.5838], ["Al", 0.6988, 0.9986, 0.9683], ["O", 0.2078, 0.1908, 0.1708], ["O", 0.263, 0.7567, 0.3447], ["O", 0.5396, 0.6959, 0.8719], ["O", 0.212, 0.9508, 0.6513], ["Al", 0.1713, 0.8047, 0.6199], ["O", 0.1295, 0.0719, 0.9945], ["Ga", 0.591, 0.7632, 0.0859], ["Al", 0.1233, 0.6801, 0.3308], ["O", 0.8455, 0.0532, 0.0006], ["O", 0.6502, 0.1444, 0.0527], ["O", 0.746, 0.7488, 0.4359], ["O", 0.7372, 0.3705, 0.139]]}, "run_times": ["r²SCAN and HSE06 on the channel's crystal in our DFT code (8 atoms): 8 s on 16 vCPUs (Intel Xeon).", "melt and quench of the insulator on the channel with PET-MAD, 10 runs (295 atoms): 1,167 to 4,394 s each on 16 vCPUs (AMD EPYC).", "r²SCAN relaxation of the stack in our DFT code, 10 runs (391 atoms): 156 to 462 s each on 16 vCPUs (AMD EPYC, Intel Xeon).", "melt, quench and vibrations of the glass with PET-MAD, on its energy's gradient, 6 runs (125 atoms): 5,572 to 5,765 s each on 4 vCPUs (AMD EPYC).", "r²SCAN relaxation of the glass in our DFT code, 6 runs (125 atoms): 160 to 303 s each on 16 vCPUs (AMD EPYC, Intel Xeon).", "levels of the glass in our DFT code, once with HSE06 and twice with dielectric-dependent PBE0, 6 runs (125 atoms): 225 to 389 s each on 16 vCPUs (AMD EPYC, Intel Xeon)."]}